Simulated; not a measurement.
{"formula": "SrMg2MoN4", "space_group": "Pmn2_1", "property": "electric field gradients and quadrupole couplings", "method": {"name": "r²SCAN", "program": "dft", "known_error": "In our tests on 74 crystals, 83 quadrupole couplings of various elements lay typically 10% from the measured ones, and within 25% four times in five, though small ones can be far off."}, "notes": ["The gradients are for atoms at rest. Vzz is the tensor's principal value of largest size. A coupling is the size of eQVzz/h, for the isotope's tabulated quadrupole moment Q (Stone, IAEA, INDC(NDS)-0833, 2021). A site's number counts its element's sites in the structure's order.", "The remaining notes are on the crystal's structure and ground state.", "The gap in r²SCAN is typically 20 to 30% too narrow, by our tests."], "caution": "Some of these results are doubtful; see the notes after them.", "values": {"sites": {"Sr": {"Vzz_1e21_V_per_m2": 5.37, "asymmetry": 0.87, "isotope": "87Sr", "quadrupole_coupling_size_MHz": 39.6, "highest_NQR_line_MHz": 6.18}, "Mg": {"Vzz_1e21_V_per_m2": 0.95, "asymmetry": 0.1, "isotope": "25Mg", "quadrupole_coupling_size_MHz": 4.57, "highest_NQR_line_MHz": 1.37}, "Mo": {"Vzz_1e21_V_per_m2": -6.16, "asymmetry": 0.4, "isotope": "95Mo", "quadrupole_coupling_size_MHz": 3.28, "highest_NQR_line_MHz": 0.954}, "N1": {"Vzz_1e21_V_per_m2": -1.05, "asymmetry": 0.89, "Vzz_axis": "at 39° to its shortest bond (to Mo)", "isotope": "14N", "quadrupole_coupling_size_MHz": 0.52, "highest_NQR_line_MHz": 0.506}, "N2": {"Vzz_1e21_V_per_m2": 0.71, "asymmetry": 0.95, "Vzz_axis": "along a", "isotope": "14N", "quadrupole_coupling_size_MHz": 0.353, "highest_NQR_line_MHz": 0.349}, "N3": {"Vzz_1e21_V_per_m2": -1.03, "asymmetry": 0.56, "Vzz_axis": "at 41° to its shortest bond (to Mo)", "isotope": "14N", "quadrupole_coupling_size_MHz": 0.511, "highest_NQR_line_MHz": 0.455}}}, "structure": {"cell": {"a": 7.458, "b": 5.736, "c": 5.467}, "sites": [["Sr", "2a", 0, 0.1821, 0], ["Mg", "4b", 0.2467, 0.3286, 0.4843], ["Mo", "2a", 0, 0.8035, 0.4766], ["N", "2a", 0, 0.1313, 0.5218], ["N", "2a", 0, 0.7565, 0.1394], ["N", "4b", 0.2009, 0.6647, 0.6103]], "relaxed_in": "r²SCAN", "starting_structure": "a calculated one from the Alexandria database"}, "ground_state": {"method": "r²SCAN", "program": "dft", "energy_above_hull_meV_per_atom": 25, "magnetic_order": "none"}, "notes_on_the_results": {"notes": ["By Löwdin's projections, N1's p orbital along the axis of Vzz holds 1.47 electrons, and the two across it 1.49 each on average; N2's p orbital along the axis of Vzz holds 1.51 electrons, and the two across it 1.45 each on average; N3's p orbital along the axis of Vzz holds 1.46 electrons, and the two across it 1.50 each on average. These counts move charge from anions to cations, so they compare only between sites with like neighbours, and to about 0.03 electron. In our tests an imbalance of under 0.2 electron followed the gradient poorly.", "Where the asymmetry is near 1, Vzz's sign and axis say little."]}, "run_times": {"this_property": ["r²SCAN single point with electric field gradients (16 atoms, 160 k-points): 26 s on 4 vCPUs (AMD EPYC).", "r²SCAN single point (16 atoms, 160 k-points): 34 s on 4 vCPUs (AMD EPYC).", "Together these used 4.0 vCPU-minutes."]}}